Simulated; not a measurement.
{"formula": "CoAs2", "space_group": "P2_1/c", "property": "electric field gradients and quadrupole couplings", "method": {"name": "r²SCAN", "program": "dft", "known_error": "In our tests on 74 crystals, 83 quadrupole couplings of various elements lay typically 10% from the measured ones, and within 25% four times in five, though small ones can be far off."}, "notes": ["The gradients are for atoms at rest. Vzz is the tensor's principal value of largest size. A coupling is the size of eQVzz/h, for the isotope's tabulated quadrupole moment Q (Stone, IAEA, INDC(NDS)-0833, 2021). A site's number counts its element's sites in the structure's order."], "caution": "Some of these results are doubtful; see the notes after them.", "values": {"sites": {"Co": {"Vzz_1e21_V_per_m2": -3.5, "asymmetry": 0.86, "isotope": "59Co", "quadrupole_coupling_size_MHz": 35.6, "highest_NQR_line_MHz": 7.02}, "As1": {"Vzz_1e21_V_per_m2": -16.2, "asymmetry": 0.47, "Vzz_axis": "at 38° to its shortest bond (to Co)", "isotope": "75As", "quadrupole_coupling_size_MHz": 122, "highest_NQR_line_MHz": 63.1}, "As2": {"Vzz_1e21_V_per_m2": -10.5, "asymmetry": 0.56, "Vzz_axis": "towards a neighbouring Co", "isotope": "75As", "quadrupole_coupling_size_MHz": 78.7, "highest_NQR_line_MHz": 41.3}}}, "structure": {"cell": {"a": 5.886, "b": 5.848, "c": 5.937, "beta": 115.78}, "sites": [["Co", "4e", 0.2286, 0.0012, 0.2157], ["As", "4e", 0.1571, 0.1344, 0.8259], ["As", "4e", 0.346, 0.6324, 0.1335]], "relaxed_in": "r²SCAN", "starting_structure": "a measured one from the Crystallography Open Database"}, "ground_state": {"method": "r²SCAN", "program": "dft", "energy_above_hull_meV_per_atom": 0, "magnetic_order": "none"}, "notes_on_the_results": {"notes": ["By Löwdin's projections, As1's p orbital along the axis of Vzz holds 1.29 electrons, and the two across it 1.07 each on average; As2's p orbital along the axis of Vzz holds 1.25 electrons, and the two across it 1.09 each on average. These counts move charge from anions to cations, so they compare only between sites with like neighbours, and to about 0.03 electron. They can explain a change of tens of percent in a gradient, but no smaller one.", "Where the asymmetry is near 1, Vzz's sign and axis say little.", "The remaining notes are on the crystal's structure and ground state.", "In r²SCAN, a gap as narrow as this crystal's is often half the real one, or less."]}, "run_times": {"this_property": ["r²SCAN single point with electric field gradients (12 atoms, 192 k-points): 13 s on 4 vCPUs (AMD EPYC).", "r²SCAN single point (12 atoms, 192 k-points): 54 s on 4 vCPUs (Intel Xeon).", "Together these used 4.5 vCPU-minutes."]}}